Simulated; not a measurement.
{"formula": "Li2ZnGeSe4", "space_group": "Pc", "property": "band gap under pressure", "method": {"name": "r²SCAN, from cells of slightly less and more volume with the shape and atoms relaxed, at 0 K", "program": "dft", "known_error": "In our tests of r²SCAN on nine mostly stiff crystals without moments, the gap's dE/d ln V was on average 1.0 eV from the measured one and its dE/dP 7 meV per GPa, though a soft crystal's error per GPa can be many times that."}, "notes": ["The remaining notes are on the crystal's structure and ground state.", "The gap in r²SCAN is typically 20 to 30% too narrow, by our tests."], "caution": "Some of these results are doubtful; see the notes after them.", "values": {"gap_slope_with_pressure_meV_per_GPa": -2.4, "gap_slope_with_log_volume_eV": 0.09, "least_direct_gap_slope_with_log_volume_eV": -2.08, "hydrostatic_bulk_modulus_GPa": 37.3}, "structure": {"cell": {"a": 6.59, "b": 6.882, "c": 10.556, "beta": 128.42}, "sites": [["Li", "2a", 0, 0.1552, 0], ["Li", "2a", 0.2513, 0.3288, 0.7573], ["Zn", "2a", 0.7421, 0.3197, 0.2492], ["Ge", "2a", 0.4957, 0.1771, 0.5021], ["Se", "2a", 0.1334, 0.19, 0.4993], ["Se", "2a", 0.3834, 0.3235, 0.264], ["Se", "2a", 0.6177, 0.1479, 0.0073], ["Se", "2a", 0.8458, 0.3392, 0.7369]], "relaxed_in": "r²SCAN", "starting_structure": "a measured one from the Crystallography Open Database"}, "ground_state": {"method": "r²SCAN", "program": "dft", "energy_above_hull_meV_per_atom": 0, "band_gap_eV": 2.3, "magnetic_order": "none"}, "notes_on_the_results": {"notes": ["With 2% less and more volume (steps of 0.02 in ln V), and the shape and atoms relaxed, the pressure changes by +0.78 and −0.71 GPa, which is a bulk modulus of 37.3 GPa. Each 1% of volume changes a by 0.30%, b by 0.29% and c by 0.38%, and the angles too.", "The r²SCAN gap changes by −1 meV when squeezed and by +2 meV when stretched, so dE/d ln V is 0.09 eV and dE/dP is −2.4 meV per GPa.", "The least direct gap changes by +39 meV when squeezed and by −44 meV when stretched, so its dE/d ln V is −2.08 eV and its dE/dP is 55.9 meV per GPa.", "A slope of under 1 eV in the volume is within the method's error, so even its sign is unsure."]}, "run_times": {"this_property": ["r²SCAN relaxation in a fixed cell, 7 runs (16 atoms, 96 k-points): from 16 s (1 step) to 44 s (5 steps) on 16 vCPUs (AMD EPYC), summing to 3.6 min.", "r²SCAN single point with band energies, 3 runs (16 atoms, 36 k-points): from 14 s to 16 s (both of those: bands at 57 k-points) on 16 vCPUs (AMD EPYC), summing to 45 s.", "Together these used 70 vCPU-minutes."]}}